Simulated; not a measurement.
{"formula": "BaAlSbSe4", "space_group": "P2_1/m", "property": "band gap", "method": {"name": "HSE06, without phonons or spin–orbit coupling, but for the values that name the coupling", "program": "dft", "known_error": "In our tests on 150 semiconductors to which it gave 1 to 4 eV, HSE06 missed the measured gap by 0.3 eV on average, and was up to about 1 eV too narrow in ionic ones."}, "notes": ["The change that spin–orbit coupling makes to the gap is from HSE06 made self-consistent with it.", "In our tests on 16 gaps under 4 eV, HSE06 with the coupling was 0.2 eV narrower than measured on average, and it can be 1 eV narrower in an ionic crystal."], "values": {"band_gap_eV": 2.42, "gap_type": "direct", "valence_top_at": "Γ", "conduction_bottom_at": "Γ", "least_direct_gap_eV": 2.42, "band_gap_with_spin_orbit_eV": 2.33, "least_direct_gap_with_spin_orbit_eV": 2.33}, "structure": {"cell": {"a": 6.929, "b": 7.043, "c": 8.891, "beta": 107.9}, "sites": [["Ba", "2e", 0.2433, 0.25, 0.4501], ["Al", "2e", 0.7471, 0.25, 0.817], ["Sb", "2e", 0.281, 0.25, 0.011], ["Se", "2e", 0.8963, 0.25, 0.6174], ["Se", "2e", 0.9446, 0.25, 0.09], ["Se", "4f", 0.4884, 0.0078, 0.2257]], "relaxed_in": "r²SCAN+rVV10", "starting_structure": "a calculated one from the Alexandria database"}, "ground_state": {"method": "r²SCAN+rVV10", "program": "dft", "energy_above_hull_meV_per_atom": 97, "band_gap_eV": 1.93, "band_gap_with_spin_orbit_eV": 1.86, "magnetic_order": "none"}, "run_times": {"this_property": ["HSE06 single point with band energies, 2 runs (14 atoms): 16 s (12 k-points, bands at 1 k-point) and 30 s (24 k-points, bands at 7 k-points) on 16 vCPUs (AMD EPYC).", "HSE06+SOC single point with band energies (14 atoms, 12 k-points, bands at 1 k-point): 50 s on 32 vCPUs (AMD EPYC).", "Together these used 39 vCPU-minutes."]}}